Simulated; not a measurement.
{"formula": "SrCr2O4", "space_group": "Pnma", "property": "band gap", "method": {"name": "HSE06, without phonons or spin–orbit coupling", "program": "dft", "known_error": "In our tests on 44 magnetic insulators of 3d metals, HSE06 missed the measured gap, mostly an edge of absorption, by 0.7 eV on average, and was usually too wide."}, "notes": ["Excitations within a partly filled d shell can absorb light far below this gap.", "Coordinates of k are in the reciprocal axes of the conventional cell.", "The remaining notes are on the crystal's structure and ground state.", "r²SCAN+U can choose the wrong magnetic order, or give one to a crystal that really has none."], "caution": "The crystal's structure or ground state is in some doubt; see the notes after the results.", "values": {"band_gap_eV": 3.88, "gap_type": "indirect", "valence_top_at": "zone-boundary point k = (0, 0, 0.5)", "conduction_bottom_at": "Γ", "least_direct_gap_eV": 3.91, "least_direct_gap_at": "Γ", "sizes_of_the_largest_moments_within_atomic_spheres_μB": {"Cr": 2.48}}, "structure": {"cell": {"a": 9.347, "b": 3.039, "c": 10.815}, "sites": [["Sr", "4c", 0.242, 0.25, 0.1592], ["Cr", "4c", 0.0616, 0.25, 0.3901], ["Cr", "4c", 0.0805, 0.25, 0.8991], ["O", "4c", 0.0736, 0.25, 0.5728], ["O", "4c", 0.2977, 0.25, 0.85], ["O", "4c", 0.3885, 0.25, 0.519], ["O", "4c", 0.4751, 0.25, 0.2856]], "relaxed_in": "r²SCAN+U (U = 1 eV on Cr)", "starting_structure": "a guess, made by putting other elements into another crystal's structure, and relaxing or resizing it with learned potentials"}, "ground_state": {"method": "r²SCAN+U", "program": "dft", "energy_above_hull_meV_per_atom": 41, "band_gap_eV": 2.47, "magnetic_order": "antiferromagnetic"}, "notes_on_the_results": {"notes": ["At their nearest, the two edges' k-points lie 0.29 Å⁻¹ apart.", "The remaining notes are on the crystal's structure and ground state.", "The crystal lies 41 meV per atom above another structure of this formula, a measured one (COD 2002205) in space group Pmmn.", "In rougher runs, whose k-points may differ, another magnetic order lies only 2.6 meV per Cr above the one that is given, and has a gap in r²SCAN+U that is about 0.6 eV wider."]}, "run_times": {"this_property": ["HSE06 single point with band energies (28 atoms, 24 k-points, bands at 5 k-points, spin-polarised): 2.6 min on 16 vCPUs (Intel Xeon)."]}}